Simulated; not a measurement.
{"formula": "KSmIn2Br6", "space_group": "R3", "property": "relaxed structure and formation energy", "method": {"name": "r²SCAN+rVV10", "program": "our DFT code"}, "notes": ["A learned potential took the relaxation's first steps, and DFT finished it. No distortion of lower symmetry was looked for, except any that an order of spins or orbitals brings, so the crystal may be unstable against one.", "The hull is built from a list of measured and predicted phases of these elements, in the same method. Most of those were relaxed by a learned potential and then loosely by DFT, which in a few left the potential's cell as it was.", "A label such as In1 counts that element's sites, in the structure's order.", "The formation energy is relative to bcc K, rhombohedral Sm, fcc In and solid Br₂.", "Our list of phases has no other structure of this formula, so none was compared.", "Sm is calculated as trivalent, with its 4f electrons held in the core, so their moment and levels are left out. Its PAW file is pslibrary's, regenerated with an added f projector that was set by agreement with VASP.", "Holding 4f in the core leaves false steps in formation energy from one lanthanide to the next. The energy above the hull mostly cancels these steps. A frozen 4f shell overstates the lanthanides' contraction. In our r²SCAN tests against measured cells, insulators' volumes were typically 2% too large with Pr or Nd and 1 to 2% too small with Dy to Tm, against 0.5% too large with Y, La or Lu. Sm's empty 4f level may really lie below the conduction band, and narrow the gap.", "The gap in r²SCAN+rVV10 is usually too narrow, unless a real 4f level lies inside it."], "caution": "Some of these results are doubtful; see the notes after them.", "values": {"formation_energy_eV_per_atom": -1.516, "energy_above_hull_meV_per_atom": 69, "band_gap_eV": 3.51, "gap_is_direct": false, "least_direct_gap_eV": 3.61, "density_g_per_cm3": 4.09, "volume_Å3_per_atom": 36.49, "magnetic_order_without_4f_moments": "none", "dimensions_of_bonding": 3, "is_polar": true, "nearest_neighbours_Å": {"Sm–Br": 2.83, "K–Br": 3.15, "In–Br": 3.21}, "neighbours": {"K": "6 Br (3 at 3.15 and 3 at 3.26 Å) [KBr₆ octahedron, angles 78 to 111°]", "Sm": "6 Br (3 at 2.83 and 3 at 2.87 Å) [SmBr₆ octahedron, angles 83 to 97°]", "In1": "6 Br (3 at 3.21 and 3 at 3.36 Å)", "In2": "6 Br (3 at 3.27 and 3 at 3.36 Å)", "Br1": "1 Sm at 2.83 Å, 1 K at 3.26 Å and 2 In at 3.36 Å", "Br2": "1 Sm at 2.87 Å, 1 K at 3.15 Å and 2 In at 3.21 and 3.27 Å"}, "lowest_mixture_of_other_formulas": [{"formula": "SmIn2Br5", "space_group": "Pnma", "share_of_atoms": 0.4, "formation_energy_eV_per_atom": -1.467, "structure_is_from": "Alexandria"}, {"formula": "K2SmBr5", "space_group": "Pnma", "share_of_atoms": 0.4, "formation_energy_eV_per_atom": -2.124, "structure_is_from": "the Materials Project"}, {"formula": "InBr", "space_group": "Cmcm", "share_of_atoms": 0.2, "formation_energy_eV_per_atom": -0.741, "structure_is_from": "the Materials Project"}], "energy_above_that_mixture_meV_per_atom": 69}, "structure": {"cell": {"a": 8.206, "c": 18.774}, "sites": [["K", "3a", 0, 0, 0], ["Sm", "3a", 0, 0, 0.4836], ["In", "3a", 0, 0, 0.2606], ["In", "3a", 0, 0, 0.7761], ["Br", "9b", 0.0081, 0.4054, 0.2258], ["Br", "9b", 0.0691, 0.6742, 0.0517]], "relaxed_in": "r²SCAN+rVV10", "before_relaxation": {"source": "a calculated one from the Alexandria database", "space_group": "R3", "cell": {"a": 8.162, "c": 21.023}, "sites": [["K", "3a", 0, 0, 0], ["Sm", "3a", 0, 0, 0.4924], ["In", "3a", 0, 0, 0.2913], ["In", "3a", 0, 0, 0.7963], ["Br", "9b", 0.0135, 0.3949, 0.2301], ["Br", "9b", 0.0659, 0.6813, 0.0714]]}}, "notes_on_the_results": {"notes": ["The crystal's relaxation moved far from the starting structure.", "Through its 6 Br, Sm shares a face with 1 In, edges with 3 In, and corners with 3 In. Through its 6 Br, In1 shares a face with 1 Sm, and corners with 3 Sm and 6 In (In–Br–In 110 to 129°). Through its 6 Br, In2 shares edges with 3 Sm, and corners with 6 In (In–Br–In 110 to 129°). That count leaves out K.", "No moments survive from a start with parallel spins.", "The band gap is indirect, from Γ to a point near k = (0.51, −0.33, 0.89). The least direct gap lies at a point near k = (0.34, −0.16, 1.34). Here k is in the reciprocal axes of the conventional cell."], "on_the_method": {"known_error": "On compounds with a large volume per atom in our tests, it missed measured formation enthalpies by 0.06 eV per atom and volumes by 1.7% on average. Its competing phases and elements may have used any of our builds. Put on one zero, their energies agreed within 0.13 meV per atom in nine of ten, but about one magnetic run in fifty ended in another state."}}, "run_times": {"relaxation_and_ground_state": ["The learned potential PET-OMat, first guess at the structure, which DFT may not use (10 atoms): 6 s on 4 vCPUs (Intel Xeon).", "Our DFT code, r²SCAN+rVV10 single point (10 atoms, 3×3×3 k-mesh, spin-polarised): 7 s on 4 vCPUs (AMD EPYC).", "Our DFT code, r²SCAN+rVV10 relaxation, 2 runs (10 atoms, 3×3×3 k-mesh): 6 s (2 steps) and 15 s (8 steps) on 4 vCPUs (AMD EPYC).", "Our DFT code, r²SCAN+rVV10 relaxation (10 atoms, 5×5×5 k-mesh, 2 steps): 7 s on 16 vCPUs (AMD EPYC).", "Our DFT code, r²SCAN+rVV10 single point with band energies, 3 runs (10 atoms, 3×3×3 k-mesh): from 7 s (bands at 47 k-points) to 11 s (bands at 78 k-points) on 16 vCPUs, summing to 28 s.", "Our DFT code, r²SCAN+rVV10 single point with band energies (10 atoms, 3×3×3 k-mesh, bands at 15 k-points): 7 s on 4 vCPUs (AMD EPYC).", "Together these used 12 vCPU-minutes."]}}